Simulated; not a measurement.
{"formula": "Ta5Mn6Al", "space_group": "Immm", "property": "magnetic moments under pressure", "method": {"name": "r²SCAN, from cells of slightly less and more volume with the shape and atoms relaxed, at 0 K", "program": "dft", "known_error": "In our tests of r²SCAN on three strongly magnetic metals, the net moment's fall with pressure was within 12% of the measured one in two of them, but three times too small in YFe₂, and in 29 crystals whose d ln m/d ln V was 1 or more, another meta-GGA found no magnetic order in half, and typically differed by a factor of two in the rest."}, "notes": ["The values leave out spin–orbit coupling.", "The remaining notes are on the crystal's structure and ground state.", "r²SCAN can give a metal moments that are too large, or that the real one lacks, and can choose the wrong order."], "structure": {"cell": {"a": 4.274, "b": 6.053, "c": 12.856}, "sites": [["Ta", "2a", 0, 0, 0], ["Ta", "4i", 0, 0, 0.3399], ["Ta", "4j", 0.5, 0, 0.1693], ["Mn", "4h", 0, 0.2564, 0.5], ["Mn", "8l", 0, 0.248, 0.1675], ["Al", "2d", 0.5, 0, 0.5]], "relaxed_in": "r²SCAN", "starting_structure": "a guess, made by putting other elements into another crystal's structure, and relaxing or resizing it with learned potentials"}, "values": {"log_moment_slope_with_log_volume": 4.31, "hydrostatic_bulk_modulus_GPa": 230}, "ground_state": {"method": "r²SCAN", "program": "dft", "energy_above_hull_meV_per_atom": 55, "magnetic_order": "ferromagnetic"}, "notes_on_the_results": {"notes": ["With 2% less and more volume (steps of 0.02 in ln V), and the shape and atoms relaxed, in the same magnetic order, the pressure changes by +4.77 and −4.41 GPa, which is a bulk modulus of 230 GPa. Each 1% of volume changes a by 0.34%, b by 0.34% and c by 0.32%.", "The integral of the spin density's size, which is 0.37 μB per atom, changes by −8.53% when squeezed and by +8.72% when stretched, so d ln m/d ln V is 4.31. The net moment changes by −0.070 and +0.058 μB per formula unit."]}, "run_times": {"this_property": ["r²SCAN relaxation in a fixed cell, 6 runs (12 atoms, 540 k-points, spin-polarised): from 32 s to 65 s (both of those: 4 steps) on 16 vCPUs, summing to 4.9 min."]}}